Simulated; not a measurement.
{"formula": "Mg6RhPt2", "space_group": "P-3m1", "property": "relaxed structure and formation energy", "method": {"name": "r²SCAN", "program": "our DFT code", "known_error": "On alloys and other crystals with few anions or none in our tests, it missed measured formation enthalpies by 0.05 eV per atom and volumes by 1.5% on average. Its competing phases and elements may have used any of our builds. Put on one zero, their energies agreed within 0.13 meV per atom in nine of ten, but about one magnetic run in fifty ended in another state."}, "notes": ["A learned potential took the relaxation's first steps, and DFT finished it. No distortion of lower symmetry was looked for, except any that an order of spins or orbitals brings, so the crystal may be unstable against one.", "The values with spin–orbit coupling rest on a further run, with no atom moved. All the others leave it out. In our tests on six compounds, our DFT code and VASP differed by 0.01 eV per atom on average in the coupling's effect on the formation energy.", "The hull is built from a list of measured and predicted phases of these elements, in the same method. Most of those were relaxed by a learned potential and then loosely by DFT, which in a few left the potential's cell as it was.", "In our tests the cohesive energies of 22 transition metals missed by 0.4 eV per atom on average, and a compound carries its elements' errors in proportion.", "The states at the Fermi level are averaged over about 0.1 eV.", "A label such as Mg1 counts that element's sites, in the structure's order.", "The formation energy is relative to hcp Mg, fcc Rh and fcc Pt.", "Our list of phases has no other structure of this formula, so none was compared."], "values": {"formation_energy_eV_per_atom": -0.582, "energy_above_hull_meV_per_atom": 53, "cohesive_energy_eV_per_atom": 3.59, "band_gap_eV": 0.0, "states_at_fermi_level_per_eV_per_atom": 0.42, "unenhanced_sommerfeld_coefficient_mJ_per_K2_per_mol_of_atoms": 0.98, "density_g_per_cm3": 7.03, "volume_Å3_per_atom": 16.76, "magnetic_order": "none", "formation_energy_with_spin_orbit_eV_per_atom": -0.567, "band_gap_with_spin_orbit_eV": 0.0, "states_at_fermi_level_with_spin_orbit_per_eV_per_atom": 0.42, "dimensions_of_bonding": 3, "is_polar": false, "nearest_neighbours_Å": {"Mg–Rh": 2.51, "Mg–Pt": 2.66}, "neighbours": {"Mg1": "1 Rh at 2.51 Å, 3 Pt at 2.66 Å and 6 Mg (3 at 2.86 and 3 at 3.17 Å)", "Mg2": "3 Rh at 2.72 Å, 4 Pt (1 at 2.79 and 3 at 2.94 Å) and 7 Mg (1 at 2.93, 3 at 3.00 and 3 at 3.17 Å)", "Mg3": "4 Pt (1 at 2.73 and 3 at 3.07 Å) and 7 Mg (3 at 2.85, 3 at 2.86 and 1 at 2.93 Å)", "Rh": "8 Mg (2 at 2.51 and 6 at 2.72 Å) [cube]", "Pt": "11 Mg at 2.66 to 3.07 Å"}, "shortest_distances_of_other_pairs_Å": {"Rh–Pt": 3.33}, "lowest_mixture_of_other_formulas": [{"formula": "Mg2Pt", "space_group": "I4/mcm", "share_of_atoms": 0.667, "formation_energy_eV_per_atom": -0.739, "structure_is_from": "the Materials Project"}, {"formula": "Mg2Rh", "space_group": "I4/mmm", "share_of_atoms": 0.333, "formation_energy_eV_per_atom": -0.429, "structure_is_from": "the Materials Project"}], "energy_above_that_mixture_meV_per_atom": 53}, "structure": {"cell": {"a": 4.539, "c": 8.455}, "sites": [["Mg", "2c", 0, 0, 0.2974], ["Mg", "2d", "1/3", "2/3", 0.0868], ["Mg", "2d", "1/3", "2/3", 0.4333], ["Rh", "1a", 0, 0, 0], ["Pt", "2d", "1/3", "2/3", 0.7563]], "relaxed_in": "r²SCAN", "before_relaxation": {"source": "a calculated one from the Alexandria database", "space_group": "P-3m1", "cell": {"a": 4.571, "c": 8.553}, "sites": [["Mg", "2c", 0, 0, 0.2972], ["Mg", "2d", "1/3", "2/3", 0.0858], ["Mg", "2d", "1/3", "2/3", 0.4323], ["Rh", "1a", 0, 0, 0], ["Pt", "2d", "1/3", "2/3", 0.7529]]}}, "notes_on_the_results": {"notes": ["No lower state came from starting with parallel or opposed spins."]}, "run_times": {"relaxation_and_ground_state": ["The learned potential PET-MAD, first guess at the structure, which DFT may not use (9 atoms): 9 s on 4 vCPUs (AMD EPYC).", "Our DFT code, r²SCAN single point, 7 runs (9 atoms): from 7 s (243 k-points, light settings) to 15 s (726 k-points) on 4 vCPUs (AMD EPYC), summing to 73 s.", "Our DFT code, r²SCAN single point, 3 runs (18 atoms, 144 k-points, spin-polarised, light settings): 9 to 16 s each on 16 vCPUs (AMD EPYC), summing to 41 s.", "Our DFT code, r²SCAN relaxation, 2 runs (9 atoms): 8 s (320 k-points, 5 steps) and 9 s (726 k-points, 4 steps) on 16 vCPUs (AMD EPYC).", "Our DFT code, r²SCAN single point with band energies (9 atoms, 375 k-points, bands at 208 k-points): 10 s on 16 vCPUs (AMD EPYC).", "Our DFT code, r²SCAN single point with density of states (9 atoms, 196 k-points, 1,568-point k-mesh for the density of states): 7 s on 16 vCPUs (AMD EPYC).", "Our DFT code, r²SCAN+SOC single point with density of states (9 atoms, 196 k-points, 1,568-point k-mesh for the density of states): 21 s on 16 vCPUs (AMD EPYC).", "Together these used 31 vCPU-minutes."]}}